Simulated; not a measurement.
{"formula": "Ag3PuF8", "space_group": "C2/m", "property": "orbital make-up of the electronic states", "method": {"name": "r²SCAN+U (U = 1 eV on Pu), with Löwdin's projections of the states", "program": "dft", "known_error": "We haven't tested it with a U on an f shell, and without a U another choice of orbitals often changes a share by 10 to 60% of itself, and typically moves a centre by 0.1 eV, or by 0.3 for an early metal's d and 0.7 for a metal's p."}, "notes": ["The DFT code projects the states on free atoms' orbitals, made orthogonal by Löwdin's method, and our own script averages over energy, so counts and shares are approximate.", "A shell's centre is the mean energy of the middle 80% of its filled states, over all its element's atoms, and its marks are the means around their 10% and 90% points. Its count includes its share of the bonds, so a formally empty shell has one too.", "What a shell has below the lowest energy that is counted, as in the 2s bands of N, O and F, is left out, so its count can be short.", "Energies are from the Fermi level, and states are counted down to −12 eV. A shell may have gaps between its marks, so its centre is a mean and needn't be a level. Weight in a distant band can pull a mark far out, and the centre too.", "The U lowers the filled states of the shell that it acts on and raises the empty ones, so these figures depend on its size.", "In reality the 5f states of Pu are much changed by spin–orbit coupling and by correlation, which are left out, so their figures are only a rough guide.", "Densities of states are of both spins, and are converged to about 5%, except beside narrow peaks and in dips. Those at the Fermi level are averaged over about 0.1 eV, so beside a steep edge they take in its tail.", "The rest of the states lies in shells that aren't named, such as most elements' outer s, or in no orbital, as between the atoms. Most metals' empty p shells aren't projected on, so their neighbours' counts and shares take in part of that weight.", "The d shell of Pu is wide enough to take in part of the neighbours' states, so its weight in the filled states and at the Fermi level can be too high.", "The remaining notes are on the crystal's structure and ground state.", "r²SCAN+U can choose the wrong magnetic order, or give one to a crystal that really has none."], "caution": "The crystal's structure or ground state is in some doubt; see the notes after the results.", "values": {"filled_shells": {"Ag 4d": {"electrons_per_atom": 9.7, "centre_eV": -1.23, "lower_mark_eV": -3.7, "upper_mark_eV": -0.3}, "Pu 6d": {"electrons_per_atom": 1.1, "centre_eV": -4.87, "lower_mark_eV": -5.4, "upper_mark_eV": -2.7}, "Pu 5f": {"electrons_per_atom": 4.6, "centre_eV": -2.01, "lower_mark_eV": -4.4, "upper_mark_eV": -1.2}, "F 2p": {"electrons_per_atom": 5.6, "centre_eV": -3.9, "lower_mark_eV": -5.1, "upper_mark_eV": -1.9}}, "states_at_the_fermi_level_per_eV_per_atom": 0.46, "mean_states_per_eV_per_atom_in_ranges_from_the_fermi_level": {"−1.5 to 0 eV": 1.46, "−0.3 to 0 eV": 0.92, "0 to 0.3 eV": 0.28, "0 to 1.5 eV": 0.13}, "shares_at_the_fermi_level_percent": {"Ag 4d": 72, "F 2p": 25, "Pu 5f": 2, "the rest": 1}, "states_at_the_fermi_level_per_eV_per_atom_of_its_element": {"Ag 4d": 1.33, "Pu 6d": 0.024, "Pu 5f": 0.089, "F 2p": 0.17}}, "structure": {"cell": {"a": 7.835, "b": 7.807, "c": 6.734, "beta": 123.16}, "sites": [["Ag", "2a", 0, 0, 0], ["Ag", "4h", 0, 0.2434, 0.5], ["Pu", "2b", 0, 0.5, 0], ["F", "4i", 0.1342, 0, 0.7874], ["F", "4i", 0.3967, 0, 0.2482], ["F", "8j", 0.125, 0.2658, 0.2281]], "relaxed_in": "r²SCAN+U (U = 1 eV on Pu)", "starting_structure": "a guess, made by putting other elements into another crystal's structure, and relaxing or resizing it with learned potentials"}, "ground_state": {"method": "r²SCAN+U", "program": "dft", "energy_above_hull_meV_per_atom": 20, "magnetic_order": "ferrimagnetic"}, "notes_on_the_results": {"notes": ["Within 1.5 eV of the Fermi level the density of states, per eV and atom and averaged over about 0.1 eV, is highest (2.71) at −1.05 eV. It stays above half of that from −1.23 to −0.88 eV. Unaveraged, it is under 0.002, as in a gap or a very light band, from about +0.17 to +1.42 eV.", "The remaining notes are on the crystal's structure and ground state.", "The crystal's relaxation began in space group I4/mmm with 12 atoms in the primitive cell, and didn't keep that symmetry.", "The ground state's moments on plutonium are the spins alone, without the orbital moments that spin–orbit coupling brings. The real moments on plutonium, and their order, may be quite different, or they may vanish.", "The electrons with a U may settle in several states, and this is the lowest that a search found in this cell. An order of f orbitals can distort a crystal far more here than it really does.", "The ground state's Fermi level lies about 0.2 eV below a gap of about 1.3 eV, with 1 hole between them for every 12 atoms.", "The crystal comes out as a metal with its U, which suits insulators: a U favours moments, and an order of charges or orbitals that would open a gap can be missed."]}, "run_times": {"this_property": ["r²SCAN+U single point with density of states (12 atoms, 7×7×7 k-mesh, 2,028-point k-mesh for the density of states, spin-polarised): 69 s on 16 vCPUs (AMD EPYC)."]}}